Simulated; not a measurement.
{"title": "ClF₃ breaking its Cl–F bond, on bare monoclinic WO₃(001)", "sort": "an etchant's dissociation", "process": "chemical etching, by neutral molecules or atoms in a vacuum, with no ions, light or solvent", "equation": "the surface + ClF₃(g) → ClF (on 1 O) + 2 F (each on 1 W)", "notation": "A star marks an atom that is bound to the rest of the solid, a dot a dangling bond, and (g) one molecule or atom in the gas.", "surface": "bare monoclinic WO₃(001).", "molecules": ["ClF₃, chlorine trifluoride"], "series": [{"series": "A molecule breaks one of its bonds on a bare surface (the surface: bare monoclinic WO₃(001))", "what_changes": "the etchant", "here": "ClF₃"}, {"series": "A molecule breaks one of its bonds on a bare surface (the etchant: ClF₃)", "what_changes": "the surface and its site", "here": "bare monoclinic WO₃(001)"}], "method": {"slab": "The slab was cut from the bulk crystal, with 4 layers of octahedra, of which the lowest 2 are held. Half of the outer W keep their upright O. Its back is bare and relaxed. For this record DFT relaxed all but the 64 held atoms of the slab's 128 (W₃₂O₉₆), in a periodic cell of 10.42 by 10.42 Å at 90° (1.08 nm²) that is 32.5 Å high.", "dft": "Plane-wave PAW DFT, with a cutoff of 570 eV (around which the plane waves fade out), a 2×2 mesh of k-points shifted from Γ by 0.5 and 0.5 of a step, Gaussian smearing of 0.01 eV and a dipole correction. Each gas is one molecule in a box, at the same cutoff. Structures were converged on r²SCAN+rVV10's own forces, to 0.03 eV/Å unless a doubt says otherwise, by our optimiser, in which a learned potential only chooses the next point. Each energy is then a single point with a search for lower electronic states, magnetic ones included. The values in HSE06-D3(BJ), rev-vdW-DF2 and RPBE are such single points on r²SCAN+rVV10's structures, and not those methods' own minima or saddles. RPBE has no dispersion term, so can put a state that dispersion binds, as it does a large adsorbed molecule, far too high.", "search": "Paths were searched with the potential PET-MAD (PET-MAD-S 1.6, learned from r²SCAN without spin), with D3(BJ) added. From 16 choices of reacting atoms it relaxed 144 poses with the bonds half made, tried to climb from 28 of them to saddles, and drove the bonds from 10 other starts, and found 13 paths, repeats included. 3 of the lowest paths were then tried in DFT. The record gives one that runs downhill from the gas if there is one, and otherwise the lowest, preferring those without side reactions. Each saddle has a negative curvature in DFT, and was followed down on both sides. A lower path, or another reaction altogether, may exist. Any barrier between the gas and the path's start wasn't searched for in DFT. Beside those counts, a second search from 40 new starts, with another learned potential, offered DFT two further paths. The lowest product was sought from poses of the whole gas, and then by 639 relaxations in another learned potential, with the fragments set down at random sites or as in like cases' products. DFT relaxed 5 of the forms that those searches gave. The times that are listed leave out those searches' runs on the potentials.", "zero_point_terms": "They are harmonic, from the vibrations of 12 atoms at and around the reacting bonds, with all the others held.", "warnings": "The optimiser's points go through the program's interface for dynamics, which can warn of a trajectory's energy whenever the search jumps to an unrelated structure. A real change of electronic state at a given structure shows against its single point, and is then listed as a doubt."}, "known_errors": ["This sort of step hasn't been checked against measurements. Where 17 saddles from the same search were set against experiments, mostly for small molecules on silicon and metals, r²SCAN+rVV10's energy from the gas was off by 0.38 eV on average (70% of their mean size), and too low in 16.", "In a random 44 steps with a whole barrier, a harder search from another seed moved that by a mean 0.04 eV (3%), and lowered no highest saddle by over 0.05 eV, but in two it found only a barrier 0.3 or 0.5 eV (5 or 48%) higher. Of eight with a partial or stray path, it lowered one by 1.05 eV (75% of those barriers' mean). Of 11 with no barrier, it gave a saddle in one. ", "Energies are electronic ones, extrapolated to no smearing, with no zero-point, thermal or entropy terms and no spin–orbit coupling. They hold for this slab and coverage, and the slab's size wasn't varied for this case.", "The usual search tries only some starts, at nearby pairs of sites, so for a dissociation it can miss a much easier route, such as an attack from another side or by a farther atom."], "doubts": ["The crystal's relaxed lattice is up to 2.5% from the measured one (Acta Cryst. B 25, 1420), and the slab's W planes lie 3 to 4% further apart than in that relaxed crystal.", "Some of these results are doubtful; see the notes after them."], "reacting_bonds": {"mechanism_searched": "One Cl–F bond parts. The halves were drawn towards open atoms of the surface, but are free to end anywhere, or to part further.", "site_and_mechanism": "with F drawn to W and Cl to O", "bonds_to_break": ["F130–Cl129"], "pairs_that_the_search_drew_together": ["W107–F130", "O128–Cl129"]}, "outcome": "One saddle was found on the path. The lowest product found with no other bond of the gas parted is ClF₂ (on 1 O and 1 W) + F (on 1 W).", "values": [{"quantity": "barrier, for a part of the step", "definition": "The energy of the saddle less that of the adsorbed complex. The path itself starts 0.20 eV above the latter, and no barrier between those two was calculated.", "eV": {"r²SCAN+rVV10": 0.67, "HSE06-D3(BJ)": 1.18, "rev-vdW-DF2": 0.58, "RPBE": 0.94}, "agreement": "The slab's 3 methods with dispersion span 0.60 eV, or 90% of r²SCAN+rVV10's value.", "zero_point_term_to_add_eV": {"r²SCAN+rVV10": -0.04}}, {"quantity": "saddle's energy from the gas, for a part of the step", "definition": "The energy of the saddle less that of the reactants apart. It's negative where the saddle lies below the gas's level.", "eV": {"r²SCAN+rVV10": -0.45, "HSE06-D3(BJ)": 0.59, "rev-vdW-DF2": -0.34, "RPBE": 0.96}, "agreement": "The slab's 3 methods with dispersion disagree on the sign, and span 1.04 eV, or 231% of r²SCAN+rVV10's value. RPBE, without dispersion, has the opposite sign to r²SCAN+rVV10.", "zero_point_term_to_add_eV": {"r²SCAN+rVV10": 0.0}}, {"quantity": "reverse barrier, for a part of the step", "definition": "The energy of the saddle less that of the path's end.", "eV": {"r²SCAN+rVV10": 1.48, "HSE06-D3(BJ)": 1.82, "rev-vdW-DF2": 1.16, "RPBE": 1.08}, "agreement": "The slab's 3 methods with dispersion span 0.66 eV, or 45% of r²SCAN+rVV10's value.", "zero_point_term_to_add_eV": {"r²SCAN+rVV10": -0.04}}, {"quantity": "reaction energy", "definition": "The energy of the path's end less that of the reactants apart. It's negative where the step releases energy. The product is the minimum in which this path ends, and may not be the lowest.", "eV": {"r²SCAN+rVV10": -1.93, "HSE06-D3(BJ)": -1.24, "rev-vdW-DF2": -1.49, "RPBE": -0.11}, "agreement": "The slab's 3 methods with dispersion agree on the sign, and span 0.69 eV, or 36% of r²SCAN+rVV10's value. RPBE, without dispersion, has the same sign as r²SCAN+rVV10.", "zero_point_term_to_add_eV": {"r²SCAN+rVV10": 0.04}}, {"quantity": "reaction energy to the lowest product found, with no further reaction", "definition": "The energy of the same bond's splitting, to the lowest product of a separate search over sites and conformers, which a learned potential proposed and DFT relaxed. No path to that product was calculated. This case's series take this value. In it Cl129 is bonded to O124, F130 and F132; F131 is bonded to W109. The path's own product is lower, but has reacted further.", "eV": {"r²SCAN+rVV10": -1.19, "HSE06-D3(BJ)": -0.29, "rev-vdW-DF2": -0.77, "RPBE": 0.63}, "agreement": "The slab's 3 methods with dispersion agree on the sign, and span 0.90 eV, or 76% of r²SCAN+rVV10's value. RPBE, without dispersion, has the opposite sign to r²SCAN+rVV10."}], "notes": ["Where two minima follow each other on the path, the saddle between them wasn't located. They can differ in conformation or in bonding.", "The first search's path had its top at -0.45 eV from the reactants apart in r²SCAN+rVV10, and a saddle at which none of the step's bonds was clearly changing. So the search was repeated from another seed. That gave a path whose saddles and end reach -0.43 eV, and whose end, which may be no minimum or may have reacted further, lies at -0.74 eV. It was less sound or not clearly better, so this record gives the first. The first's end lies at -1.93 eV.", "No rate is given, since the barrier or the vibrations that were calculated don't support one.", "HSE06-D3(BJ)'s values are less sure, since the program warned of the surface before the step, the saddle, the path's end and the adsorbed complex (dispersion reference change).", "D3's coefficients for W switch near these structures, by a step of about 0.15 eV for each such atom, so HSE06-D3(BJ)'s values, and any that build on them, are less sure."], "states": {"about": "All of these are r²SCAN+rVV10's, unless a key names another method. An atom's number is its place in the cell, and a bonded neighbour is any atom within about 1.3 times the sum of the covalent radii, which at a saddle can be a mere contact. Energies count from the surface before the step, with any arriving gas far away. An imaginary wavenumber is from DFT's curvature along a direction that the optimiser's model gave, so its size is a lower limit. A slab's gap and edges are those of the whole thin slab at its k-points, surface states and underside included, so they aren't the material's own. Those points omit Γ, so they can overstate even the slab's gap, and serve only to compare states. Where a molecule has no bound empty level, its LUMO is a state of its box. The dipole is the whole cell's, and is positive where its positive end is on top.", "in_order": [{"state": "the surface before the step", "is": "a minimum", "bonded_neighbours_Å": {"W107": "O95 1.73, O101 1.85, O121 1.87, O105 1.90, O123 1.92", "O128": "W116 1.69"}, "bader_charges_e": {"W107": 3.13, "O128": -0.79}, "gap_eV": {"r²SCAN+rVV10": 2.05, "HSE06-D3(BJ)": 2.95}, "band_edges_from_the_vacuum_eV": {"r²SCAN+rVV10": {"highest_filled": -8.37, "lowest_empty": -6.32}, "HSE06-D3(BJ)": {"highest_filled": -9.12, "lowest_empty": -6.17}}, "dipole_e_Å": -0.01}, {"state": "the arriving gas", "is": "a molecule of ClF₃", "lengths_Å": {"F130–Cl129": 1.71}, "bonded_neighbours_Å": {"Cl129": "F131 1.61, F130 1.71, F132 1.71", "F130": "Cl129 1.71"}, "bader_charges_e": {"Cl129": 1.31, "F130": -0.47}, "homo_lumo_gap_eV": {"r²SCAN+rVV10": 3.45, "HSE06-D3(BJ)": 5.12}}, {"state": "the adsorbed complex", "is": "a minimum off the path, the lowest that was found with the gas whole, which may lie at another site", "energy_eV": -1.12, "lengths_Å": {"F130–Cl129": 1.99, "F130–W107": 2.15, "Cl129–O127": 2.2}, "bonded_neighbours_Å": {"W107": "O95 1.74, O121 1.84, O101 1.85, O123 1.93, O105 1.98, F130 2.15", "O127": "W115 1.74", "Cl129": "F131 1.63, F132 1.65, F130 1.99", "F130": "Cl129 1.99, W107 2.15"}, "bader_charges_e": {"W107": 3.19, "O127": -0.86, "Cl129": 1.31, "F130": -0.62, "sum over the atoms from the gas": -0.09}, "gap_eV": {"r²SCAN+rVV10": 2.06, "HSE06-D3(BJ)": 2.95}, "dipole_e_Å": 0.15}, {"state": "the path's start", "is": "a minimum", "energy_eV": -0.93, "lengths_Å": {"F130–Cl129": 1.97, "W107–F130": 2.2, "O128–Cl129": 2.39}}, {"state": "intermediate 1", "is": "a minimum", "energy_eV": -0.74, "lengths_Å": {"F130–Cl129": 3.76, "W107–F130": 1.92, "O128–Cl129": 1.76}}, {"state": "the saddle", "is": "a saddle", "energy_eV": -0.45, "lengths_Å": {"F130–Cl129": 3.9, "W107–F130": 1.91, "O128–Cl129": 1.67}, "imaginary_wavenumber_per_cm": 178, "bonded_neighbours_Å": {"W107": "O95 1.79, O105 1.81, O123 1.89, O101 1.93, O121 2.06, F130 1.91", "O128": "Cl129 1.67, W116 1.98", "Cl129": "O128 1.67, F131 1.76, F132 1.93", "F130": "W107 1.91"}, "bader_charges_e": {"W107": 3.24, "O128": -0.81, "Cl129": 1.09, "F130": -0.65, "sum over the atoms from the gas": -0.48}, "gap_eV": {"r²SCAN+rVV10": 1.12, "HSE06-D3(BJ)": 2.12}, "dipole_e_Å": -0.29, "other_bonds_since_the_reactants": "W109–F132 formed"}, {"state": "the path's end", "is": "a minimum", "energy_eV": -1.93, "lengths_Å": {"F130–Cl129": 3.67, "W107–F130": 1.91, "O128–Cl129": 1.54}, "bonded_neighbours_Å": {"W107": "O95 1.80, O105 1.81, O101 1.85, O123 1.96, O121 2.07, F130 1.91", "O128": "Cl129 1.54, W116 2.14", "Cl129": "O128 1.54, F131 1.64", "F130": "W107 1.91"}, "bader_charges_e": {"W107": 3.23, "O128": -0.8, "Cl129": 1.24, "F130": -0.65, "sum over the atoms from the gas": -0.47}, "gap_eV": {"r²SCAN+rVV10": 1.84, "HSE06-D3(BJ)": 2.73}, "dipole_e_Å": -0.12, "other_bonds_since_the_reactants": "W109–F132 formed, and W116–O128 and Cl129–F132 parted"}]}, "structures": {"about": "Positions in Å of the reacting groups and the atoms that hold them, with the vacuum along +z. The minima and saddles are r²SCAN+rVV10's. The slab is periodic in its plane, so two bonded atoms may be printed a cell apart.", "the path's start": "O95 9.19 6.01 17.76; O101 10.92 7.28 19.52; O105 10.61 4.65 19.73; W107 9.47 6.13 19.47; W109 14.71 6.08 19.43; W116 6.89 8.76 20.13; O121 8.31 7.62 19.74; O123 8.02 5.00 20.06; O128 6.85 8.44 21.83; Cl129 7.96 6.54 22.76; F130 9.57 6.43 21.64; F131 8.56 5.23 23.48; F132 6.66 6.53 23.77", "the saddle": "O95 9.12 6.11 17.75; O101 10.91 7.30 19.39; O105 10.66 4.55 19.40; W107 9.52 5.96 19.49; W109 14.71 6.13 19.41; W116 6.98 8.76 19.76; O121 8.31 7.60 19.87; O123 8.02 4.92 19.97; O128 6.38 8.52 21.64; Cl129 6.12 7.04 22.37; F130 9.79 6.16 21.37; F131 6.37 5.63 23.39; F132 4.40 6.57 21.63", "the path's end": "O95 9.12 6.16 17.74; O101 10.95 7.30 19.38; O105 10.61 4.54 19.37; W107 9.59 6.04 19.47; W109 14.58 5.99 19.48; W116 6.88 8.62 19.61; O121 8.33 7.64 19.90; O123 8.00 5.00 19.96; O128 6.35 8.50 21.68; Cl129 6.43 7.12 22.37; F130 9.82 6.12 21.36; F131 7.85 7.22 23.20; F132 4.47 6.51 21.40"}, "notes_on_the_results": {"doubts": ["F130–Cl129 parted between the path's start and intermediate 1, where no saddle was located, so the saddles given are those of other parts of the step.", "The program warned of the lowest product in HSE06-D3(BJ) (dispersion reference change).", "By the path's end, Cl129–F132 parted too. The search didn't ask for that, and the energies include it.", "At the saddle none of the step's own bonds is clearly forming or breaking: each is either well beyond a bond's length or little changed by the unstable mode, in which F131 moves most. So it's either a very loose saddle or that of another motion on the way, such as a group's turning. Values that rest on it are this path's, and a better path may lie lower."]}, "run_times": ["search for the step's paths with the learned potential PET-MAD and D3(BJ), 2 runs (132 atoms): 3,941 to 7,596 s each on 16 vCPUs (AMD EPYC).", "starts for a second search with the learned potential PET-MAD and D3(BJ), 2 runs (132 atoms): 312 to 317 s each on 8 vCPUs (Intel Xeon).", "searches for saddles and their ends with a learned potential, and not DFT, 2 runs (132 atoms): 86 to 90 s each on one shared H100.", "single points on a second search's paths with the learned potential PET-MAD and D3(BJ), 2 runs (132 atoms): 158 to 185 s each on 4 vCPUs (AMD EPYC, Intel Xeon).", "r²SCAN+rVV10 relaxation, with the learned potential PET-MAD choosing the steps, 15 runs (128 to 132 atoms): 249 to 2,035 s each on 16 vCPUs (AMD EPYC, AMD EPYC 9755, Intel Xeon, Intel Xeon 6975P-C, Intel Xeon Platinum 8488C).", "r²SCAN+rVV10 single point, with a search for lower electronic states, 23 runs (128 to 132 atoms): 275 to 1,881 s each on 16 vCPUs (AMD EPYC, AMD EPYC 9755, Intel Xeon, Intel Xeon 6975P-C, Intel Xeon Platinum 8259CL, Intel Xeon Platinum 8488C).", "r²SCAN+rVV10 relaxation of a molecule in the DFT code, with the learned potential PET-MAD choosing the steps (4 atoms): 16 s on 8 vCPUs (AMD EPYC).", "r²SCAN+rVV10 single point of a molecule in the DFT code, with a search for lower electronic states (4 atoms): 16 s on 8 vCPUs (AMD EPYC).", "r²SCAN+rVV10 search for saddles and their ends in the DFT code, with the learned potential PET-MAD choosing the steps, 2 runs (132 atoms): 12,895 to 25,087 s each on 16 vCPUs (AMD EPYC, Intel Xeon).", "rev-vdW-DF2 single point, with a search for lower electronic states, 2 runs (128 to 132 atoms): 230 to 258 s each on 16 vCPUs (AMD EPYC 9755, Intel Xeon 6975P-C).", "RPBE single point, with a search for lower electronic states, 2 runs (128 to 132 atoms): 170 to 243 s each on 16 vCPUs (Intel Xeon 6975P-C, Intel Xeon Platinum 8488C).", "HSE06-D3(BJ) single point, with a search for lower electronic states, 2 runs (128 to 132 atoms): 37 to 39 s each on one H100.", "ωB97M-V single point, with a search for lower electronic states, 2 runs (128 to 132 atoms): 99 to 106 s each on one H100.", "rev-vdW-DF2 single point of a molecule in the DFT code, with a search for lower electronic states (4 atoms): 15 s on 8 vCPUs (AMD EPYC).", "RPBE single point of a molecule in the DFT code, with a search for lower electronic states (4 atoms): 6 s on 8 vCPUs (AMD EPYC).", "HSE06-D3(BJ) single point of a molecule in the DFT code, with a search for lower electronic states (4 atoms): 34 s on 8 vCPUs (Intel Xeon).", "rev-vdW-DF2 single points on 3 structures in the DFT code, with a search for lower electronic states (132 atoms): 1,038 s on 16 vCPUs (Intel Xeon 6975P-C).", "RPBE single points on 3 structures in the DFT code, with a search for lower electronic states (132 atoms): 830 s on 16 vCPUs (Intel Xeon 6975P-C).", "HSE06-D3(BJ) single points on 3 structures in the DFT code, with a search for lower electronic states (132 atoms): 123 s on one H100.", "r²SCAN+rVV10 force constants by finite differences in the DFT code, 9 runs (128 to 132 atoms): 1,495 to 4,398 s each on 16 vCPUs (AMD EPYC, Intel Xeon, Intel Xeon 6975P-C, Intel Xeon Platinum 8488C).", "r²SCAN+rVV10 force constants by finite differences in the DFT code (4 atoms): 137 s on 8 vCPUs (Intel Xeon).", "ωB97M-V single point of a molecule in the DFT code, with a search for lower electronic states (4 atoms): 63 s on 8 vCPUs (Intel Xeon).", "rev-vdW-DF2 single points on 4 structures in the DFT code, with a search for lower electronic states (132 atoms): 777 s on 16 vCPUs (Intel Xeon 6975P-C).", "RPBE single points on 4 structures in the DFT code, with a search for lower electronic states (132 atoms): 632 s on 16 vCPUs (AMD EPYC).", "HSE06-D3(BJ) single points on 4 structures in the DFT code, with a search for lower electronic states (132 atoms): 161 s on one H100.", "ωB97M-V single points on 4 structures in the DFT code, with a search for lower electronic states (132 atoms): 442 s on one H100."]}